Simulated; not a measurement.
{"formula": "LaBSe3", "space_group": "P2_1/c", "property": "band gap", "method": {"name": "HSE06, without phonons or spin–orbit coupling, but for the values that name the coupling", "program": "dft", "known_error": "In our tests on 150 semiconductors to which it gave 1 to 4 eV, HSE06 missed the measured gap by 0.3 eV on average, and was up to about 1 eV too narrow in ionic ones."}, "notes": ["Coordinates of k are in the reciprocal axes of the conventional cell."], "values": {"band_gap_eV": 1.82, "gap_type": "indirect", "valence_top_at": "Γ", "conduction_bottom_at": "zone-boundary point k = (0.5, 0.5, −0.5)", "least_direct_gap_eV": 2.15, "least_direct_gap_at": "Γ", "band_gap_with_spin_orbit_eV": 1.81}, "structure": {"cell": {"a": 5.908, "b": 8.175, "c": 11.075, "beta": 115.64}, "sites": [["La", "4e", 0.1705, 0.1111, 0.2334], ["B", "4e", 0.1172, 0.5602, 0.0546], ["Se", "4e", 0.0205, 0.2037, 0.9432], ["Se", "4e", 0.3095, 0.023, 0.7495], ["Se", "4e", 0.3785, 0.6279, 0.9856]], "relaxed_in": "r²SCAN", "starting_structure": "a calculated one from the Alexandria database"}, "ground_state": {"method": "r²SCAN", "program": "dft", "energy_above_hull_meV_per_atom": 99, "band_gap_eV": 1.26, "magnetic_order": "none"}, "notes_on_the_results": {"notes": ["The gap with spin–orbit coupling is HSE06's, less the 0.01 eV that the coupling takes from the gap in r²SCAN on this structure."]}, "run_times": {"this_property": ["HSE06 single point with band energies (20 atoms, 36 k-points, bands at 7 k-points): 42 s on 32 vCPUs (AMD EPYC).", "r²SCAN+SOC single point with band energies (20 atoms, 24 k-points, with a search for the band edges over many further k-points): 26 s on 16 vCPUs (AMD EPYC).", "Together these used 29 vCPU-minutes.", "Of these, the runs added for a study of the band edges with spin–orbit coupling (methods run: r²SCAN+SOC) used 6.9 vCPU-minutes.", "A calculation may also rest on runs that weren't added for it."]}}